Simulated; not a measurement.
{"formula": "K2ZnGeO4", "space_group": "Pca2_1", "property": "effective masses", "method": {"name": "r²SCAN without spin–orbit coupling or phonons, as the bare bands' conductivity masses, averaged over each edge's carriers at 300 K", "program": "The DFT code and BoltzTraP2 26.3.1", "known_error": "We have no test on bands as narrow as its holes', whose masses depend strongly on the functional, and whose real carriers often hop as small polarons, while in our tests the electrons' masses of 12 semiconductors were 8% off HSE06's."}, "notes": ["A carrier's mass is the harmonic mean over directions.", "The distance to the next band is the least at one k-point, among the states within 0.1 eV of the edge.", "A density-of-states mass gives the effective density of states at 300 K, and can lie under the conductivity mass where a band isn't parabolic.", "Coordinates of k are in the reciprocal axes of the conventional cell.", "The remaining notes are on the crystal's structure and ground state.", "The gap in r²SCAN is typically 20 to 30% too narrow, by our tests."], "caution": "Some of these results are doubtful; see the notes after them.", "values": {"electron_mass_mₑ": 0.41, "electron_density_of_states_mass_mₑ": 0.4, "effective_density_of_conduction_states_at_300_K_per_cm3": 6.5e+18, "conduction_bottom_at": "Γ", "distance_to_the_next_conduction_band_eV": 0.62, "hole_mass_mₑ": 35, "hole_masses_by_direction_mₑ": {"along b": 31, "along c": 31, "along a": 49}, "hole_density_of_states_mass_mₑ": 15, "effective_density_of_valence_states_at_300_K_per_cm3": 1.4e+21, "valence_top_at": "zone-boundary point k = (0, 0.5, 0)", "distance_to_the_next_valence_band_eV": 0.0}, "structure": {"cell": {"a": 11.063, "b": 5.513, "c": 15.9}, "sites": [["K", "4a", 0.0171, 0.0078, 0], ["K", "4a", 0.0191, 0.5052, 0.3776], ["K", "4a", 0.2321, 0.0542, 0.6238], ["K", "4a", 0.2356, 0.5541, 0.7573], ["Zn", "4a", 0.0092, 0.0111, 0.2504], ["Zn", "4a", 0.2391, 0.5379, 0.5038], ["Ge", "4a", 0.009, 0.5132, 0.1283], ["Ge", "4a", 0.235, 0.0351, 0.8741], ["O", "4a", 0.0151, 0.7972, 0.6482], ["O", "4a", 0.0272, 0.3253, 0.7207], ["O", "4a", 0.084, 0.4025, 0.5431], ["O", "4a", 0.0988, 0.8957, 0.8424], ["O", "4a", 0.1604, 0.584, 0.1028], ["O", "4a", 0.1751, 0.0842, 0.2846], ["O", "4a", 0.195, 0.8434, 0.448], ["O", "4a", 0.1965, 0.3152, 0.92]], "relaxed_in": "r²SCAN", "starting_structure": "a calculated one from the Materials Project"}, "ground_state": {"method": "r²SCAN", "program": "dft", "energy_above_hull_meV_per_atom": 0, "magnetic_order": "none"}, "notes_on_the_results": {"notes": ["A check of the slopes at some points suggests that the interpolation makes the holes about 12% too heavy."]}, "run_times": {"this_property": ["r²SCAN single point with band energies, 6 runs (64 atoms, 8 k-points): from 51 s (bands at 18 k-points) to 13 min (bands at 320 k-points) on 16 vCPUs, summing to 28 min.", "BoltzTraP2, band interpolation and Boltzmann transport (64 atoms, 24 bands, 264 irreducible k-points): 6 s on 4 vCPUs (Intel Xeon).", "Together these used 7.4 vCPU-hours."]}}